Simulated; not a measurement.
{"formula": "Sm3ReO8", "space_group": "P2_1/c", "property": "Bader charges", "method": {"name": "r²SCAN, with Bader's analysis of the density", "program": "our DFT code", "known_error": "In our tests on ten compounds of lanthanides with 4f in the core, our DFT code's charge on the lanthanide was 0.03 to 0.08 e higher than VASP's, and no other element's differed by more."}, "notes": ["Sites are numbered by element in the order of the structure's list, and are given only where an element's atoms differ by 0.05 e or more.", "A Bader charge is not an oxidation state: in a salt it's usually smaller, and in an alloy it also counts how the atoms share the space.", "Our own script averages the atoms' charges, and gives any maximum of the density on a bond between two like atoms of a non-metal or metalloid to those atoms.", "The values leave out spin–orbit coupling.", "The remaining notes are on the crystal's structure and ground state.", "Sm is calculated as trivalent, with its 4f electrons held in the core, so their moment and levels are left out. Its PAW file is pslibrary's, regenerated with an added f projector that was set by agreement with VASP.", "Sm's empty 4f level may really lie below the conduction band, and narrow the gap.", "The gap in r²SCAN is usually too narrow, unless a real 4f level lies inside it.", "The ground state's values with spin–orbit coupling are our DFT code's without it, plus the changes that VASP finds in r²SCAN, since our DFT code can't add it with our PAW files that hold 4f electrons in the core."], "caution": "The crystal's structure or ground state is in some doubt; see the notes after the results.", "values": {"mean_charges_e": {"Sm": 2.23, "Re": 3.11, "O": -1.22}, "charges_of_unlike_sites_e": {"O1": -1.18, "O2": -1.37, "O3": -1.25, "O4": -1.37, "O5": -1.21, "O6": -1.15, "O7": -1.2, "O8": -1.05}, "mean_basin_volumes_Å3": {"Sm": 14.8, "Re": 8.5, "O": 12.6}}, "structure": {"cell": {"a": 7.341, "b": 6.1, "c": 14.688, "beta": 110.89}, "sites": [["Sm", "4e", 0.0966, 0.2402, 0.2011], ["Sm", "4e", 0.1614, 0.2017, 0.446], ["Sm", "4e", 0.3955, 0.6876, 0.3338], ["Re", "4e", 0.321, 0.7451, 0.0906], ["O", "4e", 0.0915, 0.6983, 0.9825], ["O", "4e", 0.1462, 0.0285, 0.8407], ["O", "4e", 0.1698, 0.6522, 0.1689], ["O", "4e", 0.1859, 0.5287, 0.827], ["O", "4e", 0.2515, 0.0415, 0.0957], ["O", "4e", 0.3769, 0.0486, 0.5896], ["O", "4e", 0.4714, 0.2043, 0.7895], ["O", "4e", 0.4745, 0.699, 0.5211]], "relaxed_in": "r²SCAN", "starting_structure": "a measured one from the Crystallography Open Database"}, "ground_state": {"method": "r²SCAN", "program": "our DFT code", "energy_above_hull_meV_per_atom": 0, "magnetic_order_without_4f_moments": "none"}, "notes_on_the_results": {"notes": ["The remaining notes are on the crystal's structure and ground state.", "Learned potentials relaxed some other structures of this formula and put them higher, and DFT didn't calculate them, so one may still be lower."]}, "run_times": {"this_property": ["Our DFT code, r²SCAN single point with Bader charges (48 atoms, 60 k-points): 43 s on 16 vCPUs (AMD EPYC)."]}}